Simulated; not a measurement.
{"formula": "NbRh5Ge", "space_group": "P4/mmm", "property": "electric field gradients and quadrupole couplings", "method": {"name": "r²SCAN", "program": "dft", "known_error": "In our tests on 74 crystals, 83 quadrupole couplings of various elements lay typically 10% from the measured ones, and within 25% four times in five, though small ones can be far off."}, "notes": ["The gradients are for atoms at rest. Vzz is the tensor's principal value of largest size. A coupling is the size of eQVzz/h, for the isotope's tabulated quadrupole moment Q (Stone, IAEA, INDC(NDS)-0833, 2021). A site's number counts its element's sites in the structure's order."], "caution": "Some of these results are doubtful; see the notes after them.", "structure": {"cell": {"a": 3.937, "c": 6.733}, "sites": [["Nb", "1a", 0, 0, 0], ["Rh", "1c", 0.5, 0.5, 0], ["Rh", "4i", 0, 0.5, 0.2775], ["Ge", "1d", 0.5, 0.5, 0.5]], "relaxed_in": "r²SCAN", "starting_structure": "a calculated one from the Alexandria database"}, "values": {"sites": {"Nb": {"Vzz_1e21_V_per_m2": -2.18, "asymmetry": 0.0, "Vzz_axis": "along c", "isotope": "93Nb", "quadrupole_coupling_size_MHz": 16.8, "highest_NQR_line_MHz": 2.81}, "Rh1": {"Vzz_1e21_V_per_m2": -9.65, "asymmetry": 0.0}, "Rh2": {"Vzz_1e21_V_per_m2": -3.06, "asymmetry": 0.86}, "Ge": {"Vzz_1e21_V_per_m2": 2.4, "asymmetry": 0.0, "isotope": "73Ge", "quadrupole_coupling_size_MHz": 11.4, "highest_NQR_line_MHz": 1.89}}}, "ground_state": {"method": "r²SCAN", "program": "dft", "energy_above_hull_meV_per_atom": 46, "magnetic_order": "none"}, "notes_on_the_results": {"notes": ["By Löwdin's projections, Nb's d orbitals hold 4.07 electrons, and dxy + dx²−y² − (dxz + dyz)/2 − dz² is −0.09, with z along the axis of Vzz. These counts move charge from anions to cations, so they compare only between sites with like neighbours, and to about 0.03 electron. A positive imbalance makes Vzz more positive, but uneven p orbitals, which aren't counted, often outweigh it.", "At Rh1, Rh2 and Ge, a coarser mesh of k-points may change the gradient by up to a quarter, or by 0.04 × 10²¹ V/m² where it is small.", "Where the asymmetry is near 1, Vzz's sign and axis say little."]}, "run_times": {"this_property": ["r²SCAN single point with electric field gradients (7 atoms, 3,872 k-points): 16 s on 16 vCPUs (Intel Xeon).", "r²SCAN single point with electric field gradients (7 atoms, 1,728 k-points): 30 s on 4 vCPUs (Intel Xeon).", "r²SCAN single point (7 atoms, 810 k-points): 35 s on 4 vCPUs (Intel Xeon).", "Together these used 8.6 vCPU-minutes."]}}